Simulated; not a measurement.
{"formula": "IrF3", "space_group": "Fd-3m", "property": "Bader charges", "method": {"name": "r²SCAN, with Bader's analysis of the density", "program": "our DFT code", "known_error": "In our tests on over 100 crystals, our DFT code's and VASP's mean charges of an element differed by 0.01 e in the median, and by about 0.3 e at most, in perchlorates, where our DFT code's match a calculation with all the electrons."}, "notes": ["A Bader charge is not an oxidation state: in a salt it's usually smaller, and in an alloy it also counts how the atoms share the space.", "Our own script averages the atoms' charges, and gives any maximum of the density on a bond between two like atoms of a non-metal or metalloid to those atoms.", "The values leave out spin–orbit coupling.", "The remaining notes are on the crystal's structure and ground state.", "In our tests on compounds of Rh, Ir, Pd, Pt or Au with oxygen or a halogen, the gap in r²SCAN was typically 30 to 50% narrower than HSE06's, which may itself be too wide.", "With spin–orbit coupling a gap in r²SCAN is usually too narrow, so it needn't be nearer the real one than the gap without."], "structure": {"origin_choice": 2, "cell": {"a": 10.303}, "sites": [["Ir", "16c", 0, 0, 0], ["F", "48f", 0.3316, 0.125, 0.125]], "relaxed_in": "r²SCAN", "starting_structure": "a calculated one from the Open Quantum Materials Database"}, "values": {"mean_charges_e": {"Ir": 1.77, "F": -0.59}, "mean_basin_volumes_Å3": {"Ir": 14.2, "F": 13.3}}, "ground_state": {"method": "r²SCAN", "program": "our DFT code", "energy_above_hull_meV_per_atom": 26, "magnetic_order": "none"}, "notes_on_the_results": {"notes": ["The basins leave out 21% of the cell, where the density is under 0.001 electrons per bohr³.", "The remaining notes are on the crystal's structure and ground state.", "The crystal lies 26 meV per atom above another structure of this formula, a measured one (COD 2310601) in space group R-3c."]}, "run_times": {"this_property": ["Our DFT code, r²SCAN single point with Bader charges (16 atoms, 5×5×5 k-mesh): 13 s on 4 vCPUs (AMD EPYC)."]}}